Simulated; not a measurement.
{"formula": "Sr3Lu4O9", "space_group": "R32", "property": "spin–orbit splittings at the band edges", "method": {"name": "r²SCAN with spin–orbit coupling", "program": "dft", "known_error": "In our tests on 11 semiconductors with no atom heavier than tellurium, r²SCAN's split-off energies were typically 5% under the measured ones (in Carrier and Wei, arXiv:cond-mat/0403409), while its gaps are usually too narrow, and its spin splittings have had only one test against measurement (Sakano et al., arXiv:1205.3005)."}, "notes": ["The bands, and so the gap, were made self-consistent with spin–orbit coupling, with no atom moved.", "r²SCAN puts lutetium's filled 4f level too high, so it may form the valence top here or mix into it, where a real crystal's doesn't.", "The remaining notes are on the crystal's structure and ground state.", "The gap in r²SCAN is typically 20 to 30% too narrow, by our tests."], "caution": "The crystal's structure or ground state is in some doubt; see the notes after the results.", "values": {"r²SCAN_gap_without_the_coupling_eV": 3.52, "r²SCAN_gap_with_the_coupling_eV": 3.34, "valence_top_at": "Γ", "conduction_bottom_at": "Γ", "valence_spin_splitting_meV": 0, "valence_spin_splitting_coefficient_α_eV_Å": "under 0.05", "conduction_spin_splitting_meV": 0, "conduction_spin_splitting_coefficient_α_eV_Å": "under 0.05"}, "structure": {"cell": {"a": 5.865, "c": 24.673}, "sites": [["Sr", "3a", 0, 0, 0], ["Sr", "6c", 0, 0, 0.4133], ["Lu", "6c", 0, 0, 0.1558], ["Lu", "6c", 0, 0, 0.2816], ["O", "9d", 0.5832, 0, 0], ["O", "18f", 0.0135, 0.4187, 0.4435]], "relaxed_in": "r²SCAN", "starting_structure": "a calculated one from the Open Quantum Materials Database"}, "ground_state": {"method": "r²SCAN", "program": "dft", "energy_above_hull_meV_per_atom": 68, "magnetic_order": "none"}, "notes_on_the_results": {"notes": ["Without the coupling, neither edge is a threefold level that lies clear of the other bands, so no split-off energy is given.", "Spins at the valence edge: the band's two branches lie within 1 meV of each other. Near Γ they have no splitting that is linear in k, or one with a coefficient under 0.05 eV Å.", "Spins at the conduction edge: the band's two branches lie within 1 meV of each other. Near Γ they have no splitting that is linear in k, or one with a coefficient under 0.05 eV Å.", "The remaining notes are on the crystal's structure and ground state.", "Another structure of this formula, one built by analogy with a form of Ba₃Lu₄O₉, in space group R3, lies 15 meV per atom below the crystal."]}, "run_times": {"this_property": ["r²SCAN+SOC single point with band energies (16 atoms, 49 k-points, with a search for the band edges over many further k-points): 44 s on 16 vCPUs (AMD EPYC)."]}}